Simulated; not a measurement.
{"formula": "EuMn2O8", "space_group": "P-3m1", "property": "band gap", "method": {"name": "HSE06, without phonons or spin–orbit coupling", "program": "The DFT code, with its own PAW data", "known_error": "We have no test on trivalent europium, whose empty 4f level may set the gap, and in our tests on three chalcogenides of divalent europium, whose gaps start from 4f levels, HSE06 was 1 to 1.5 eV narrower than the measured gap."}, "notes": ["HSE06 with spin–orbit coupling isn't set up here for magnets.", "Spin–orbit coupling, which is left out, splits a partly filled f shell, and may change this gap markedly.", "The remaining notes are on the crystal's structure and ground state.", "r²SCAN can make the volume of a compound of divalent Eu 5% too small. It also binds trivalent Eu too weakly, by about 0.6 eV for each Eu atom beyond its usual error, in our test against measurement."], "caution": "The crystal's structure or ground state is in some doubt; see the notes after the results.", "structure": {"cell": {"a": 6.033, "c": 4.902}, "sites": [["Eu", "1a", 0, 0, 0], ["Mn", "2d", "1/3", "2/3", 0.3671], ["O", "2d", "1/3", "2/3", 0.688], ["O", "6i", 0.1869, 0.8131, 0.2611]], "relaxed_in": "r²SCAN+rVV10", "starting_structure": "a guess, made by putting other elements into another crystal's structure, and relaxing or resizing it with learned potentials"}, "values": {"band_gap_eV": 0.21, "gap_type": null, "least_direct_gap_eV": null, "band_gap_with_spin_orbit_eV": null}, "ground_state": {"method": "r²SCAN+rVV10", "program": "dft", "energy_above_hull_meV_per_atom": 207, "band_gap_eV": 0.0, "magnetic_order": "ferromagnetic"}, "notes_on_the_results": {"notes": ["By itself the majority spin has a gap of 0.21 eV, and the minority spin one of 2.40.", "The band edges were sought over the whole zone, but the least direct gap wasn't.", "HSE06's state is the lowest that the DFT code found in a search among other orbitals, spin states and valences, in the ground state's cell and magnetic order.", "It lies 13 meV per atom below the state that HSE06 reaches without a search, which has no gap.", "Atoms of Mn whose moments are alike in size in r²SCAN+rVV10, at about 0.30 μB, have from 0.27 to 0.74 μB in it.", "Its electrons have less symmetry than the structure, which wasn't relaxed in that state.", "A distortion would probably widen the gap.", "The search can miss a lower state, and doesn't try orders of the charges or orbitals that need a larger cell.", "The gap is from a k-mesh of 150 points, and changes by under 1% on one of 392.", "The remaining notes are on the crystal's structure and ground state.", "The crystal's relaxation moved far from the starting structure.", "Its Eu has a moment of about 6 μB, which marks it as trivalent, or nearly so. The real trivalent ion has no moment in its ground state, since its orbital moment, which is left out here, cancels its spin. r²SCAN+rVV10 also puts its one empty majority-spin 4f level at or just above the Fermi level, which closes any real gap or makes it far too narrow.", "r²SCAN puts europium's filled 4f states too high, which often closes a gap, and then makes its magnetic order unreliable. In that functional the crystal's electrons nearly fill whole bands, so the real one may well be a semiconductor.", "r²SCAN+rVV10 can choose the wrong magnetic order in a metal."]}, "run_times": {"this_property": ["HSE06 single point (11 atoms, 150 k-points, spin-polarised): 71 s on 16 vCPUs (Intel Xeon).", "HSE06 search for a lower state of the electrons (11 atoms, 150 k-points, spin-polarised): 19 min on 16 vCPUs (Intel Xeon).", "HSE06 single point with a search for the band edges (11 atoms, 150 k-points, spin-polarised): 97 s on 16 vCPUs (Intel Xeon).", "HSE06 single point with a search for the band edges, on a denser k-mesh (11 atoms, 392 k-points, spin-polarised): 3.9 min on 16 vCPUs (Intel Xeon).", "Together these used 6.9 vCPU-hours."]}}